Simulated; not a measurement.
{"formula": "KPbPS4", "space_group": "P2_1/m", "property": "relaxed structure and formation energy", "method": {"name": "r²SCAN+rVV10", "program": "dft"}, "notes": ["A learned potential took the relaxation's first steps, and DFT finished it. No distortion of lower symmetry was looked for, except any that an order of spins or orbitals brings, so the crystal may be unstable against one.", "The values with spin–orbit coupling rest on a further run, with no atom moved. All the others leave it out. In our tests on four compounds of Pb, formation energies lay 0.12 eV per atom below measured enthalpies on average without the coupling, and 0.03 below with it.", "The hull is built from a list of measured and predicted phases of these elements, in the same method. Most of those were relaxed by a learned potential and then loosely by DFT, which in a few left the potential's cell as it was.", "Without spin–orbit coupling, which lowers free atoms of Tl, Pb, Bi and Po, the cohesive energy is too high.", "A label such as S1 counts that element's sites, in the structure's order.", "The formation energy is relative to bcc K, fcc Pb, black P (measured enthalpies usually start from red P or else from white P, which lies higher) and orthorhombic S₈.", "The gap in r²SCAN+rVV10 is typically 20 to 30% too narrow, by our tests.", "With spin–orbit coupling a gap in r²SCAN+rVV10 is usually too narrow, so it needn't be nearer the real one than the gap without."], "values": {"formation_energy_eV_per_atom": -0.823, "energy_above_hull_meV_per_atom": 0, "cohesive_energy_eV_per_atom": 3.66, "band_gap_eV": 2.62, "gap_is_direct": false, "least_direct_gap_eV": 2.64, "density_g_per_cm3": 3.81, "volume_Å3_per_atom": 25.25, "magnetic_order": "none", "formation_energy_with_spin_orbit_eV_per_atom": -0.785, "band_gap_with_spin_orbit_eV": 2.41, "least_direct_gap_with_spin_orbit_eV": 2.46, "dimensions_of_bonding": 3, "is_polar": false, "nearest_neighbours_Å": {"P–S": 2.04, "Pb–S": 2.92, "K–S": 3.25}, "neighbours": {"K": "8 S at 3.25 to 3.41 Å", "Pb": "8 S at 2.92 to 3.42 Å [1 more S at 3.76 Å]", "P": "4 S (3 at 2.04 and 1 at 2.06 Å)", "S1": "1 P at 2.06 Å, 3 Pb (1 at 2.93 and 2 at 3.42 Å) and 1 K at 3.32 Å", "S2": "1 P at 2.04 Å, 1 Pb at 2.92 Å and 3 K (1 at 3.26 and 2 at 3.41 Å)", "S3": "1 P at 2.04 Å, 2 Pb at 3.02 and 3.13 Å and 2 K at 3.25 and 3.30 Å"}, "shortest_distances_of_other_pairs_Å": {"Pb–P": 3.47, "K–P": 3.79}, "lowest_mixture_of_other_formulas": [{"formula": "Pb3P2S8", "space_group": "P2_13", "share_of_atoms": 0.619, "formation_energy_eV_per_atom": -0.54, "structure_is_from": "the Materials Project"}, {"formula": "K3PS4", "space_group": "Pnma", "share_of_atoms": 0.381, "formation_energy_eV_per_atom": -1.195, "structure_is_from": "the Materials Project"}], "energy_above_that_mixture_meV_per_atom": -34}, "measured": ["Measured on KPbPS4 (orthorhombic): density 3.665 g/cm³ (single crystal, calculated from lattice parameters, X-ray).", "Measured on KPPbS4 (Pnma): volume 26.24 Å³/atom (diffraction)."], "structure": {"cell": {"a": 6.525, "b": 6.611, "c": 8.619, "beta": 108.06}, "sites": [["K", "2e", 0.2049, 0.25, 0.4246], ["Pb", "2e", 0.2677, 0.25, 0.9569], ["P", "2e", 0.698, 0.25, 0.8001], ["S", "2e", 0.8689, 0.25, 0.0453], ["S", "2e", 0.8992, 0.25, 0.6601], ["S", "4f", 0.4995, 0.5033, 0.2499]], "relaxed_in": "r²SCAN+rVV10", "before_relaxation": {"source": "a calculated one from the Alexandria database", "space_group": "P2_1/m", "cell": {"a": 6.74, "b": 6.665, "c": 8.867, "beta": 106.93}, "sites": [["K", "2e", 0.2289, 0.25, 0.4359], ["Pb", "2e", 0.2585, 0.25, 0.9542], ["P", "2e", 0.7046, 0.25, 0.8086], ["S", "2e", 0.8716, 0.25, 0.0443], ["S", "2e", 0.8969, 0.25, 0.6668], ["S", "4f", 0.4882, 0.5048, 0.2374]]}}, "notes_on_the_results": {"notes": ["Through its 8 S, Pb shares edges with 4 Pb and 4 P, and corners with 2 Pb. Through its 4 S, P shares edges with 4 Pb. That count leaves out K.", "Another structure of this formula, a measured one (COD 1528347) in space group Pnma, lies 4 meV per atom above the crystal, which counts as a tie, and has nearly the same volume.", "No moments survive from a start with parallel spins.", "The band gap is indirect, from a point near k = (0.33, 0.31, 0.19) to the zone-boundary point k = (0.5, 0, −0.5). The least direct gap lies at the zone-boundary point k = (0.5, 0, −0.5). Here k is in the reciprocal axes of the conventional cell."], "on_the_method": {"known_error": "On compounds with a large volume per atom in our tests, it missed measured formation enthalpies by 0.06 eV per atom and volumes by 1.7% on average. Its competing phases and elements may have used any of our builds. Put on one zero, their energies agreed within 0.13 meV per atom in nine of ten, but about one magnetic run in fifty ended in another state."}}, "run_times": {"relaxation_and_ground_state": ["The learned potential PET-MAD, first guess at the structure, which DFT may not use (14 atoms): 17 s on 4 vCPUs (AMD EPYC).", "r²SCAN+rVV10 single point, 2 runs (14 atoms): 11 s (3×3×3 k-mesh) and 30 s (24 k-points, spin-polarised) on 4 vCPUs (Intel Xeon).", "r²SCAN+rVV10 single point (14 atoms, 120 k-points): 9 s on 16 vCPUs (Intel Xeon).", "r²SCAN+rVV10 relaxation (14 atoms, 24 k-points, 8 steps): 5 s on 16 vCPUs (AMD EPYC).", "r²SCAN+rVV10 single point with band energies, 2 runs (14 atoms, 24 k-points): 9 s (bands at 25 k-points) and 11 s (bands at 76 k-points) on 16 vCPUs (Intel Xeon).", "r²SCAN+rVV10 single point with band energies (14 atoms, 24 k-points, bands at 15 k-points): 19 s on 4 vCPUs (Intel Xeon).", "r²SCAN+rVV10+SOC single point with band energies, 2 runs (14 atoms, 3×3×3 k-mesh): 13 s (with a search for the band edges over many further k-points) and 19 s (bands at 13 k-points) on 16 vCPUs (Intel Xeon).", "Together these used 23 vCPU-minutes."]}}